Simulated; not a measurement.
{"formula": "MgNiI4", "space_group": "P2/m", "property": "altermagnetism and spin splitting", "method": {"name": "r²SCAN+U+rVV10 (U = 2.4 eV on Ni)", "program": "dft", "known_error": "Its classing of a given order agreed with a second analysis for all 137 antiferromagnets in our tests, so it is as sure as the calculated order and structure."}, "notes": ["These values belong to the calculated collinear order, which may well not be the real one, and another order would have others.", "The values leave out spin–orbit coupling.", "The remaining notes are on the crystal's structure and ground state.", "In our tests on five chlorides and bromides, the gap in r²SCAN with a U was up to 1.5 eV too narrow.", "With spin–orbit coupling a gap in r²SCAN+U+rVV10 is usually too narrow, so it needn't be nearer the real one than the gap without.", "r²SCAN+U+rVV10 can choose the wrong magnetic order, or give one to a crystal that really has none."], "values": {"is_altermagnet": false, "largest_spin_moment_within_a_sphere_μB": 1.55}, "structure": {"cell": {"a": 7.035, "b": 4.042, "c": 6.772, "beta": 89.88}, "sites": [["Mg", "1a", 0, 0, 0], ["Ni", "1e", 0.5, 0.5, 0], ["I", "2m", 0.344, 0, 0.768], ["I", "2n", 0.1768, 0.5, 0.2437]], "relaxed_in": "r²SCAN+U+rVV10 (U = 2.4 eV on Ni)", "starting_structure": "a calculated one from the Alexandria database"}, "ground_state": {"method": "r²SCAN+U+rVV10", "program": "dft", "energy_above_hull_meV_per_atom": 15, "magnetic_order": "antiferromagnetic"}, "notes_on_the_results": {"notes": ["In the calculated order, spins are parallel out to 6.77 Å, and opposed in all of the Ni–Ni pairs at 7.04 Å and in none at 7.89 Å. The real crystal's pattern can be another.", "It isn't an altermagnet, since a translation takes one spin's atoms to the other's, which makes the two spins' bands the same at every k-point. None of the orders that were searched is one."]}}